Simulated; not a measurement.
{"material": "amorphous Dy₀.₈Mg₀.₂O₁.₄ on InP", "family": "amorphous insulators on silicon, germanium and other cubic channels", "design": {"channel": "InP", "host": "Dy", "guest": "Mg", "share": 0.2, "nitrogen": 0}, "what": "band alignment of amorphous Dy₀.₈Mg₀.₂O₁.₄ and InP(001), as the mean of 10 stacks", "method": "A stack is periodic, with two abrupt interfaces on InP(001), and has no native oxide, interlayer, hydrogen or fixed charge. Both of the channel's faces end in In. The insulator has just enough extra anions to take the electrons of the faces' cut bonds. The insulator was melted and quenched between the faces by the learned potential PET-MAD, with every mass set to 25 u, under restraints that keep the channel whole, its back bonds free of anions, the anions apart and the film unpolarised. Then r²SCAN relaxed it for up to about eight steps at one k-point, with the channel's inner planes held, and lined up the two sides by the potentials at their atoms. The insulator's edges are medians over 6 cells of the glass alone, which PET-MAD quenched and r²SCAN relaxed. They are from PBE0 with 1/ε∞ of exact exchange, in one snapshot of PET-MAD's zero-point and 300 K vibrations. The channel's edges are HSE06's at r²SCAN's lattice, with the valence edge raised as spin–orbit coupling raises r²SCAN's. The code is our DFT code, but for the channel's lattice and spin–orbit shift and the glass's ε∞, which are VASP's. The optical permittivity is from r²SCAN in VASP.", "check_against_measurements": {"summary": "This method failed its check, against internal photoemission from one group on 12 channels and photoemission from seven groups on silicon. Between channels, a change in the insulator's conduction edge over the channel's valence edge was 0.68 eV off (root mean square), where 0.5 was allowed and predicting no change gives 0.70. A change of insulator was 0.69 eV off for electrons, against 0.64, and 0.87 for holes, against 0.92. Without silica, both were about twice as far off as predicting no change. Against internal photoemission, the conduction edges of insulators other than silica lay 0.5 eV too low on silicon, on average, and 0.5 eV too high on germanium. Barriers for holes were 0.7 eV too high on average, and Al₂O₃'s and HfO₂'s on silicon 0.9 to 2.3 eV too high. Nine of the alloy channels weren't compared, SiGe among them. The channel's gap, which the barrier for electrons subtracts, is unchecked, as are the density, the permittivity and the bonds.", "properties": {}}, "known_limit": "Where our DFT code holds a lanthanide's 4f shell in the core, it uses pslibrary's PAW files with an added f projector. That projector was set by agreement with VASP, so a repeat in VASP isn't wholly independent.", "caveats": ["The potential feels no long-range field, and it sets where the ions near the interface end up, and so the interface's dipole. Melting eight pairs again in r²SCAN moved their mean barriers by up to 0.7 eV, and the standard errors leave that out.", "A stack has a gap if r²SCAN gives it over 0.3 eV at its one k-point. The others are averaged in, and the mean is unsound if they are the majority.", "The learned potential treated Dy as Y. DFT has Dy with its 4f shell in the core, so the edges leave out any 4f levels.", "By our own rule, a cell is partly crystallised if its cations' strongest Bragg peak is over half a perfect crystal's. Glassy ones have 0.15 to 0.4 of it, and some lie between.", "The hybrid's gaps of these glasses can miss those of real films by about 2 eV either way. Silica's is 9.9 eV against a measured 8.9 (Afanas'ev and Stesmans, 2000)."], "percent_of_stacks_with_a_gap": 100.0, "channel_gap_ev": 1.329, "values": {"electron_barrier_ev": 2.198, "hole_barrier_ev": 1.894, "insulator_gap_ev": 5.422, "density_g_cm3": 7.581, "optical_permittivity": 3.74}, "standard_errors_of_sampling": {"electron_barrier_ev": 0.082, "hole_barrier_ev": 0.074, "insulator_gap_ev": 0.091, "density_g_cm3": 0.08, "optical_permittivity": 0.024}, "standard_deviation_between_stacks_ev": 0.151, "with_the_glass_edges_from": {"r2scan": {"electron_barrier_ev": 1.587, "hole_barrier_ev": 0.87}, "hse06": {"electron_barrier_ev": 1.883, "hole_barrier_ev": 1.552}, "dielectric_dependent_pbe0_at_rest": {"electron_barrier_ev": 2.272, "hole_barrier_ev": 2.044}}, "partly_crystallised_but_counted_with_the_rest": {"stacks": "3 of 10", "cells_of_the_glass": "2 of 6"}, "definitions": "The barrier for holes is the channel's valence edge less the insulator's, and that for electrons is the insulator's conduction edge less the channel's. By our own rule, the glass's valence edge passes over one filled level for every 20 anions, which in oxides usually puts it 0.2 to 0.7 eV under the highest, and with nitrogen can put it further. Its conduction edge passes over up to as many empty levels that are spread over fewer than ten atoms.", "run_times": ["r²SCAN and HSE06 on the channel's crystal in our DFT code (8 atoms): 28 s on 16 vCPUs (AMD EPYC).", "melt, quench and vibrations of the glass with PET-MAD, 6 runs (96 atoms): 2,315 to 2,962 s each on 4 vCPUs (AMD EPYC).", "r²SCAN relaxation of the glass in our DFT code, 6 runs (96 atoms): 80 to 726 s each on 16 vCPUs (AMD EPYC, Intel Xeon).", "levels of the glass in our DFT code, once with HSE06 and twice with dielectric-dependent PBE0, 6 runs (96 atoms): 178 to 301 s each on 16 vCPUs (AMD EPYC, Intel Xeon).", "melt and quench of the insulator on the channel with PET-MAD, 10 runs (244 atoms): 719 to 1,445 s each on 16 vCPUs (AMD EPYC, Intel Xeon).", "r²SCAN relaxation of the stack in our DFT code, 10 runs (244 atoms): 234 to 783 s each on 16 vCPUs (AMD EPYC, Intel Xeon)."]}